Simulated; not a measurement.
{"formula": "Ru4GaAl3", "space_group": "Pmmm", "property": "orbital make-up of the electronic states", "method": {"name": "r²SCAN, with Löwdin's projections of the states", "program": "our DFT code", "known_error": "In our tests on 61 crystals, our DFT code and VASP agreed within 0.05 eV on a centre and 1 point on a share nine times in ten, but another choice of orbitals often changes a share by 10 to 60% of itself, and typically moves a centre by 0.1 eV, or by 0.3 for an early metal's d and 0.7 for a metal's p."}, "notes": ["Our DFT code projects the states on free atoms' orbitals, made orthogonal by Löwdin's method, and our own script averages over energy, so counts and shares are approximate.", "A shell's centre is the mean energy of the middle 80% of its filled states, over all its element's atoms, and its marks are the means around their 10% and 90% points. Its count includes its share of the bonds, so a formally empty shell has one too.", "Energies are from the Fermi level, and states are counted down to −12 eV, or −17 for Ga 4s, Ga 4p and Al 3p. A shell may have gaps between its marks, so its centre is a mean and needn't be a level. Weight in a distant band can pull a mark far out, and the centre too.", "Densities of states are of both spins, and are converged to about 5%, except beside narrow peaks and in dips. Those at the Fermi level are averaged over about 0.1 eV, so beside a steep edge they take in its tail.", "The rest of the states lies in shells that aren't named, such as most elements' outer s, or in no orbital, as between the atoms. Most metals' empty p shells aren't projected on, so their neighbours' counts and shares take in part of that weight."], "values": {"filled_shells": {"Ru 4d": {"electrons_per_atom": 7.6, "centre_eV": -2.12, "lower_mark_eV": -4.9, "upper_mark_eV": -0.5}, "Ga 4s": {"electrons_per_atom": 0.9, "centre_eV": -7.49, "lower_mark_eV": -9.4, "upper_mark_eV": -4.8}, "Ga 4p": {"electrons_per_atom": 2.1, "centre_eV": -3.85, "lower_mark_eV": -7.4, "upper_mark_eV": -1.1}, "Al 3p": {"electrons_per_atom": 2.0, "centre_eV": -3.74, "lower_mark_eV": -7.2, "upper_mark_eV": -1.0}}, "states_at_the_fermi_level_per_eV_per_atom": 0.78, "mean_states_per_eV_per_atom_in_ranges_from_the_fermi_level": {"−1.5 to 0 eV": 1.17, "−0.3 to 0 eV": 0.84, "0 to 0.3 eV": 0.68, "0 to 1.5 eV": 0.28}, "shares_at_the_fermi_level_percent": {"Ru 4d": 87, "Al 3p": 7, "Ga 4p": 2, "the rest": 4}, "states_at_the_fermi_level_per_eV_per_atom_of_its_element": {"Ru 4d": 1.36, "Ga 4s": 0.009, "Ga 4p": 0.14, "Al 3p": 0.15}}, "structure": {"cell": {"a": 2.986, "b": 4.221, "c": 8.446}, "sites": [["Ru", "1a", 0, 0, 0], ["Ru", "1c", 0, 0, 0.5], ["Ru", "2r", 0, 0.5, 0.2493], ["Ga", "1f", 0.5, 0.5, 0], ["Al", "1h", 0.5, 0.5, 0.5], ["Al", "2s", 0.5, 0, 0.2525]], "relaxed_in": "r²SCAN", "starting_structure": "a calculated one from the Alexandria database"}, "ground_state": {"method": "r²SCAN", "program": "our DFT code", "energy_above_hull_meV_per_atom": 1, "magnetic_order": "none"}, "notes_on_the_results": {"notes": ["Within 1.5 eV of the Fermi level the density of states, per eV and atom and averaged over about 0.1 eV, is highest (1.52) at −0.90 eV. It stays above half of that from −2.08 to +0.08 eV, which reaches beyond those 1.5 eV. Within 1.5 eV of the Fermi level it is lowest (0.11) at the upper end of that range."]}, "run_times": {"this_property": ["Our DFT code, r²SCAN single point with density of states (8 atoms, 540 k-points, 2,816-point k-mesh for the density of states): 15 s on 16 vCPUs (AMD EPYC)."]}}